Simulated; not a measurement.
{"formula": "InCrF4", "space_group": "C2/c", "property": "lattice thermal conductivity", "of": {"temperature_K": 600}, "method": {"name": "the phonons' Boltzmann equation with three-phonon, four-phonon and isotope scattering but none by spins, and wave-like tunnelling between branches, on forces from r²SCAN+U", "program": "The DFT code, phono3py 4.13 and FourPhonon 1.3, with our own scripts for the force constants", "known_error": "In our tests near 300 K, some in PBEsol, crystals that were too anharmonic for this method or had imaginary modes came out at 0.3 to 4 times the measured value."}, "notes": ["The crystal is taken as perfectly ordered, and any mixing of its elements on one kind of site, as in a solid solution, would usually lower the conductivity, and greatly if their masses differ widely.", "The forces are those of the antiferromagnetic state that was calculated, at 0 K. Heat that the spins carry is left out, and so is their scattering of phonons. That scattering would lower the lattice's part, above all where the spins are disordered. In our test at 300 K, MnF₂, MnO and MnTe, and NiO and Fe₂O₃ with a U, came out at 0.7 to 1.4 times their measured conductivities, but Cr₂O₃ at 3.4 times.", "An element's sites are numbered in the order in which the structure lists them.", "Wavevectors q are in the reciprocal axes of the conventional cell.", "The remaining notes are on the crystal's structure and ground state.", "In our tests on five chlorides and bromides, the gap in r²SCAN with a U was up to 1.5 eV too narrow. We have tested no fluoride, whose gap may be several eV too narrow.", "r²SCAN+U can choose the wrong magnetic order, or give one to a crystal that really has none."], "caution": "Some of these results are doubtful; see the notes after them.", "structure": {"cell": {"a": 13.374, "b": 5.002, "c": 5.362, "beta": 107.07}, "sites": [["In", "4e", 0, 0.2323, 0.25], ["Cr", "4c", 0.25, 0.25, 0], ["F", "8f", 0.1119, 0.3842, 0.9264], ["F", "8f", 0.2099, 0.05, 0.6774]], "relaxed_in": "r²SCAN+U (U = 1 eV on Cr)", "starting_structure": "a calculated one from the Alexandria database"}, "values": {"conductivity_W_per_m_K": null}, "ground_state": {"method": "r²SCAN+U", "program": "dft", "energy_above_hull_meV_per_atom": 0, "magnetic_order": "antiferromagnetic"}, "notes_on_the_results": {"notes": ["The conductivity isn't settled, since at 600 K the calculated widths of its phonons are on average 16.4% of their frequencies, counting none as over 100%, and we trust this perturbation theory only up to 8%. Without four-phonon scattering, whose calculated rates are unsure once they are so high, the mean width would be 8.2%. The fitted force constants give no imaginary phonon.", "The solution itself came to 1.04 W/(m K), as a mean over directions. That and the figures below may be far off, and count as no values. In our tests, crystals that were too anharmonic mostly came out at 0.4 to 0.9 times their measured conductivities, but CuI at 4 times. The force constants were fitted to the forces in 118 randomly displaced supercells, with Born charges found by perturbation theory with PBEsol+U, on the crystal as relaxed in that, with a U of 2.8 eV on Cr.", "By direction, the solution came to 0.61 W/(m K) along a, 1.21 along b and 1.40 along c, and its principal values are 0.51, 1.21 and 1.40. The lowest lies 3° from the normal to b and c.", "The heat capacity is 2.77 MJ/(m³ K). In displacements as large as classical thermal motion's, the cubic forces are 28% of the harmonic ones. The strongest bonds set that figure, which says little of a loosely held atom. Over all the modes, most of which carry little heat, the phonons' widths are on average 16.4% of their frequencies, and would be 8.2% without four-phonon scattering. Four-phonon collisions make 30% of the scattering of those that carry the heat.", "Half of the heat is carried by phonons below 311 cm⁻¹, and nine tenths below 423, in a spectrum that reaches 608. Half is carried by free paths of over 0.91 nm, in modes that hold 5.7% of the heat capacity. Half is carried by phonons that are faster than 2.6 km/s, and half by those that live longer than 0.28 ps. These medians follow whichever modes still carry the heat, so more scattering can raise them. Those figures are of the mean over directions. In the worst one, half of the heat is carried by modes that hold 0.30% of the heat capacity, and the carriers' velocities have a median component that way of 1.6 km/s, and their lifetimes a median of 0.61 ps. In the best, those are 5.4%, 2.2 km/s and 0.28 ps.", "By frequency, in steps of 100 cm⁻¹ from zero, the shares of the heat are 25, 11, 12, 35, 12 and 5%. By branch, counted from the lowest at each wavevector, the first 6 carry 6, 7, 3, 2, 3 and 2%, and the other 30 together 77%.", "These are the 8 modes with the largest shares of the heat on this mesh of 594 wavevectors, each with its number of equivalent wavevectors, its frequency, speed and lifetime, and their joint share: branch 1 at q = (0, 0, 1/9), ×2, 13 cm⁻¹, 3.0 km/s, 10 ps, 2.4%; branch 2 at q = (0, 0, 1/9), ×2, 24 cm⁻¹, 3.0 km/s, 4.5 ps, 1.1%; branch 3 at q = (0, 0, 1/9), ×2, 25 cm⁻¹, 3.4 km/s, 2.6 ps, 0.8%; branch 2 at q = (1/3, 0, −1/9), ×2, 26 cm⁻¹, 2.6 km/s, 3.4 ps, 0.7%; branch 2 at q = (1/3, 1/11, 0), ×4, 24 cm⁻¹, 2.1 km/s, 2.9 ps, 0.7%; branch 2 at q = (1/3, 0, 0), ×2, 20 cm⁻¹, 2.2 km/s, 3.9 ps, 0.6%; branch 1 at q = (1/3, 0, −1/9), ×2, 22 cm⁻¹, 2.2 km/s, 3.8 ps, 0.6%; branch 3 at q = (0, 1/11, 0), ×2, 21 cm⁻¹, 3.5 km/s, 2.1 ps, 0.5%. The modes nearest Γ also stand for the longer waves that the mesh misses, so their shares, and those of the lowest frequencies, depend on the mesh. The four-phonon rates are sampled at random, so the lifetime and share of a mode that is scattered mostly that way can be far off.", "It would be 35% higher without four-phonon scattering, the same with one isotope of each element, and 2% lower by relaxation times, which treat every collision as resisting the flow. Tunnelling between modes gives 46% of it, or 0.47 W/(m K), which is left out of the shares of the heat above. Our own correction for the longest sound waves, which phono3py's mesh samples poorly, gives 2% of the conductivity. In grains of 100 nm, whose walls scatter every phonon, it is 1.03 W/(m K), or 99% as much. That includes 0.47 W/(m K) of tunnelling, which was calculated again with the walls' scattering added to the modes' widths. Of the heat in those grains, tunnelling aside, half is carried below 312 cm⁻¹ and nine tenths below 424, and the lowest three branches carry 16%. With tunnelling, the conductivity within such a grain is 0.60 W/(m K) along a, 1.20 along b and 1.38 along c. Tunnelling isn't calculated again for the mean values without four-phonon scattering and with one isotope of each element, but is held at 0.47 W/(m K).", "By the fitted force constants, the lowest optical mode at Γ is 24 cm⁻¹, moving the atoms mostly along c, with 53% of its kinetic energy on In, 30% on F (15% on F1 and 14% on F2) and 18% on Cr; and the lowest mode of the waves that double the cell, at the zone-boundary point q = (1, 0, 0), is 21 cm⁻¹, moving the atoms mostly along c, with 98% of its kinetic energy on In. Under 40 cm⁻¹ the fit can be off by tens of cm⁻¹, and can hide a weak instability. A mode can be low because its atoms are heavy, so these shares needn't show which atom is held most loosely.", "At 600 K its phonons are strongly damped. Heat then also shifts their frequencies, which is left out, and can change the value by a third or more.", "A separate calculation of its harmonic spectrum, by frozen waves, found no imaginary mode at its own wavevectors."]}, "run_times": {"this_property": ["Drawing of randomly displaced supercells: 2 s on 4 vCPUs (AMD EPYC).", "r²SCAN+U single point, 122 runs (spin-polarised): from 12 s (36 atoms, 12 k-points) to 50 s (60 atoms, 18 k-points) on 16 vCPUs (AMD EPYC), summing to 52 min.", "PBEsol+U single point (12 atoms, 60 k-points, spin-polarised): 11 s on 4 vCPUs (AMD EPYC).", "PBEsol+U single point (12 atoms, 256 k-points, spin-polarised): 19 s on 16 vCPUs (AMD EPYC).", "PBEsol+U relaxation, 3 runs (12 atoms, spin-polarised): from 12 s (120 k-points, 2 steps) to 20 s (243 k-points, 2 steps) on 16 vCPUs (AMD EPYC), summing to 46 s.", "PBEsol+U single point with band energies, 5 runs (12 atoms, 243 k-points, spin-polarised): from 13 s (bands at 39 k-points) to 33 s (bands at 424 k-points) on 16 vCPUs (AMD EPYC), summing to 90 s.", "PBEsol+U DFPT permittivity and Born charges with their ground state (12 atoms, 147 k-points, further k-points of its own for the field's response, spin-polarised): 2.2 min on 16 vCPUs (AMD EPYC).", "phono3py and FourPhonon, phonon Boltzmann transport with three-phonon scattering and randomly sampled four-phonon processes, after a fit of force constants to given forces (12 atoms, 594 three-phonon q-points): 3.6 min on 16 vCPUs (AMD EPYC).", "Together these used 16 vCPU-hours."]}}